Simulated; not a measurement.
{"property": "core-level binding energies and their shifts (XPS)", "surface": "bare Rh(111)", "species": "GeCl4 (germanium tetrachloride), after a reaction on the surface. It is split into Ge (bonded to the surface's Rh) and 4 × Cl (bonded to the surface's Rh). Within the adsorbate 4 Ge–Cl bonds opened.", "structure_from": "r²SCAN+rVV10 in our DFT code relaxed it, after a search with a learned potential. That search was for the whole adsorbate and met this product on the way, so other products may lie lower, and the barrier to it wasn't calculated. In that functional it lies at -5.38 eV from the clean slab and the free adsorbate.", "series": ["Core levels of the products of the adsorption of the compounds MCl4 on bare Rh(111), changing the central atom M", "Core levels of the products of the adsorption of GeCl4 on the close-packed faces of bare metals, changing the metal"], "slab": "The slab was cut from the bulk crystal, with 4 atomic layers. The lowest 2 are held at the bulk's places. Here its cell has 64 Rh, Ge and 4 Cl in all, on 0.99 nm², which makes 1.01 of the added species per nm².", "definition": "A binding energy is the energy that takes one electron out of that atom's core shell, with the other electrons relaxed and the nuclei held, as in the main line of an X-ray photoelectron spectrum (XPS). It counts from the Fermi level. For a shift from a gas, the clean face's work function is added. A shift is this line less the other, so that a positive one is a higher binding energy. Its initial-state part is the change in the depth of the shell's Kohn–Sham level without a hole, and its final-state part is the rest, which is negative where the hole is better screened. Satellites, multiplets and vibrations are left out.", "method": "Plane-wave PAW DFT in VASP 6.6.1, in r²SCAN, RPBE and PBEsol, all on that one structure, with a cutoff of 450 eV, real-space projectors, Gaussian smearing of 0.15 eV, a Γ-centred 3×3 mesh, and the Coulomb kernel cut off across the vacuum. The PAW files are Rh, Ge_d and Cl_GW. Each energy is the difference of two self-consistent total energies, with and without the hole (ΔSCF). The hole is spherical and has no spin, and the rest of the core is frozen. The runs have no spin. The electron goes to the Fermi level. Our own classical correction, for a charge and its mirror image with the calculated dipole, takes out the repulsion of the hole's periodic images. Ge's 3d shell is in the valence, so a hole in its 3p shell stands in for one in 3d. Charges are Bader's, from critic2, and count the hole's own. They're only a rough guide to a shift, since a hole makes its atom's basin swell, and the border between two atoms of one element moves easily. So a species' gain of Bader electrons overstates what the hole draws from the slab, most of all where its atom is bonded to the surface. A bond here is a distance within about 0.4 Å of the sum of two covalent radii.", "scale": "The calculation gives only differences, so each functional is made to match one measured line of each element, which no shift depends on: Ge 3d5/2 at 36.85 eV in GeH4 gas (our estimate from the unresolved doublet's 36.9 eV in Perry and Jolly, 1973, on a later calibration); Cl 2p3/2 at 207.39 eV in HCl gas (as given by Beach, 1985); Rh 3d5/2 at 307.2 eV from the Fermi level in rhodium (as given by the X-Ray Data Booklet).", "known_errors": "Our lab check was on faces of metals, clean and with atoms or small molecules. r²SCAN missed 19 measured shifts of the substrate's own top atoms by 0.07 eV on average, or 20% of their mean size (RPBE by 0.06 eV and PBEsol by 0.06 eV), and by 0.1 at most, and had the right sign in 15 of the 15 of 0.2 eV or more. It missed 34 binding energies by 0.20 eV on average, or 0.05% (RPBE by 0.26 eV and PBEsol by 0.27 eV), and by 0.7 at most. In a change of those from one species or surface to another it missed by 0.29 eV, or 23% of the changes' mean size. That met our own marks. It had no case like this one, with such a species on this sort of substrate, so these values' errors may be larger. On the molecules by which we chose the PAW files, r²SCAN's shifts differed on average from those of all-electron PySCF, whose whole core relaxes, by 0.04 eV for Ge (1%; 5 molecules; 0.10 eV in the final-state part alone) and 0.09 eV for Cl (3%; 7 molecules; 0.03 eV in the final-state part alone). No all-electron calculation has tested the frozen core of Rh. In tests on Al, Cu or Ru, a line moved by 0.02 eV on average and 0.07 at most with the holes twice as far apart, at the same coverage (6 holes, in PBEsol); by 0.01 eV on average and 0.02 at most with a finer k-mesh (6 holes, in PBEsol); by 0.04 eV on average and 0.14 at most with a cutoff of 600 eV and exact projectors (6 holes, in r²SCAN). At the top of a tall species the holes' distance moved one by 0.11 eV. No thicker slab of a metal was tested. No shift of a surface species from a free molecule was checked against measurements, and such a one also has the error of the face's vacuum level. The lines are for this coverage, and include the field of the species in the other cells. In three PBEsol tests outside metals, a quarter of the coverage moved a line by 0.14 to 0.37 eV, or 14 to 27% of the species' change to the vacuum level. A line also depends on its structure: bonds 0.02 Å shorter moved one molecule's Hf 4f by 0.22 eV.", "substrate": {"about": "Its own lines are of a hole in a supercell of 64 atoms of the bulk crystal, at the slab's calculated lattice. The scales' crystals have lattices of their own, so even a pure metal's line can differ a little from the one that sets its scale.", "binding_energy_eV": {"Rh 3d5/2": {"r²SCAN": 307.22, "RPBE": 307.22, "PBEsol": 307.22}}, "clean_face's_work_function_eV": {"r²SCAN": 5.14, "RPBE": 4.97, "PBEsol": 5.29}, "work_function_with_the_species_in_r²SCAN_eV": 4.99}, "lines": [{"line": "Ge 3d5/2", "atom": "Ge1", "which_is": "Ge, bonded to 3 Rh of the surface", "atoms_like_it_with_itself": 1, "bond_lengths_ang": {"surface Rh": [2.36, 2.46, 2.46]}, "height_over_the_clean_face's_outermost_heavy_atom_ang": 1.9, "binding_energy_eV": {"r²SCAN": 28.45, "RPBE": 28.63, "PBEsol": 28.65}, "shifts": [{"from": "free GeCl4's Ge bonded to 4 Cl", "eV": {"r²SCAN": -5.83, "RPBE": -5.62, "PBEsol": -5.32}, "initial-state_part_in_r²SCAN_eV": -2.54, "final-state_part_in_r²SCAN_eV": -3.29}], "in_r²SCAN": {"bader_charge_without_and_with_the_hole_e": [0.47, 0.29], "species'_gain_of_bader_electrons_with_the_hole": 1.17, "correction_for_the_hole's_images_already_included_eV": 0.0}}, {"line": "Cl 2p3/2", "atom": "Cl2", "which_is": "Cl, bonded to 3 Rh of the surface", "atoms_like_it_with_itself": 4, "bond_lengths_ang": {"surface Rh": [2.41, 2.43, 2.45]}, "height_over_the_clean_face's_outermost_heavy_atom_ang": 1.9, "binding_energy_eV": {"r²SCAN": 198.59, "RPBE": 198.67, "PBEsol": 198.73}, "shifts": [{"from": "free GeCl4's Cl bonded to Ge", "eV": {"r²SCAN": -2.8, "RPBE": -2.77, "PBEsol": -2.49}, "initial-state_part_in_r²SCAN_eV": 0.49, "final-state_part_in_r²SCAN_eV": -3.29}], "in_r²SCAN": {"bader_charge_without_and_with_the_hole_e": [-0.4, -0.01], "species'_gain_of_bader_electrons_with_the_hole": 0.68, "range_of_the_like_atoms'_initial-state_shifts_from_this_one_eV": [0.0, 0.06], "correction_for_the_hole's_images_already_included_eV": -0.01}}, {"line": "Rh 3d5/2", "atom": "Rh3", "which_is": "surface Rh bonded to 9 Rh, and to Ge and Cl of the species", "atoms_like_it_with_itself": 2, "bond_lengths_ang": {"Rh": "2.68 to 2.77", "species Ge": [2.46], "species Cl": [2.49]}, "height_over_the_clean_face's_outermost_heavy_atom_ang": 0.1, "binding_energy_eV": {"r²SCAN": 306.95, "RPBE": 306.94, "PBEsol": 306.93}, "shifts": [{"from": "the substrate's own line", "eV": {"r²SCAN": -0.27, "RPBE": -0.28, "PBEsol": -0.28}, "initial-state_part_in_r²SCAN_eV": -0.39, "final-state_part_in_r²SCAN_eV": 0.12}], "in_r²SCAN": {"bader_charge_without_and_with_the_hole_e": [-0.03, -0.13], "correction_for_the_hole's_images_already_included_eV": 0.0}}, {"line": "Rh 3d5/2", "atom": "Rh4", "which_is": "surface Rh bonded to 9 Rh, and to Ge of the species", "atoms_like_it_with_itself": 1, "bond_lengths_ang": {"Rh": "2.63 to 2.74", "species Ge": [2.36]}, "height_over_the_clean_face's_outermost_heavy_atom_ang": 0.0, "binding_energy_eV": {"r²SCAN": 306.87, "RPBE": 306.86, "PBEsol": 306.85}, "shifts": [{"from": "the substrate's own line", "eV": {"r²SCAN": -0.34, "RPBE": -0.36, "PBEsol": -0.37}, "initial-state_part_in_r²SCAN_eV": -0.53, "final-state_part_in_r²SCAN_eV": 0.19}], "in_r²SCAN": {"bader_charge_without_and_with_the_hole_e": [-0.16, -0.25], "correction_for_the_hole's_images_already_included_eV": 0.0}}, {"line": "Rh 3d5/2", "atom": "Rh5", "which_is": "surface Rh bonded to 9 Rh, and to Cl of the species", "atoms_like_it_with_itself": 10, "bond_lengths_ang": {"Rh": "2.62 to 2.74", "species Cl": [2.43]}, "height_over_the_clean_face's_outermost_heavy_atom_ang": 0.0, "binding_energy_eV": {"r²SCAN": 306.98, "RPBE": 306.97, "PBEsol": 306.98}, "shifts": [{"from": "the substrate's own line", "eV": {"r²SCAN": -0.24, "RPBE": -0.25, "PBEsol": -0.24}, "initial-state_part_in_r²SCAN_eV": -0.31, "final-state_part_in_r²SCAN_eV": 0.07}], "in_r²SCAN": {"bader_charge_without_and_with_the_hole_e": [0.08, -0.05], "range_of_the_like_atoms'_initial-state_shifts_from_this_one_eV": [-0.16, 0.02], "correction_for_the_hole's_images_already_included_eV": 0.0}}], "agreement_of_the_functionals": {"shifts_whose_sign_they_agree_on": 5, "shifts_whose_sign_they_disagree_on": 0, "their_mean_span": "0.17 eV, or 9% of the shifts' mean size"}, "clean_face's_top_atoms'_binding_energies_in_r²SCAN_eV": ["Rh bonded to 9 Rh, 0.0 Å deep: 306.79", "Rh bonded to 12 Rh, 2.2 Å deep: 307.41"], "structure": {"about": "In Å, with z along the outward normal. The atoms with lines are numbered, and the rest of the species and the slab's nearest atoms follow.", "cell_ang": [[10.714, 0.0, 0.0], [-5.357, 9.279, 0.0], [0.0, 0.0, 19.0]], "atoms": ["Ge1 0.00 0.00 0.00", "Cl2 2.70 2.89 -0.05", "Rh3 -1.34 -1.02 -1.79", "Rh4 0.00 1.36 -1.92", "Rh5 1.32 3.63 -1.90", "Cl -2.72 2.88 -0.05", "Cl 2.85 -1.89 -0.02", "Cl -2.86 -1.89 -0.03", "Rh -4.06 -1.01 -1.91", "Rh 4.06 -1.01 -1.91", "Rh 4.05 3.63 -1.91", "Rh -2.68 -3.35 -1.93", "Rh -4.05 3.64 -1.91", "Rh 2.69 -3.36 -1.93", "Rh -1.31 3.63 -1.90", "Rh 2.70 1.30 -1.92", "Rh -2.70 1.31 -1.92", "Rh 1.34 -1.02 -1.79", "Rh 0.01 4.37 -4.05", "Rh 0.00 5.92 -1.96", "Rh 0.01 -0.28 -4.01", "Rh -1.34 2.06 -4.11", "Rh 1.35 2.06 -4.11", "Rh 2.68 4.40 -4.07", "Rh 0.00 -3.35 -1.95", "Rh -2.67 -0.23 -4.06", "Rh -1.33 -2.57 -4.10"]}, "run_times": ["the ground state of a slab in VASP, in PBEsol and then RPBE and then r²SCAN (69 atoms): 1,145 s on 16 vCPUs (AMD EPYC).", "a core hole of a slab in VASP, in PBEsol and then RPBE and then r²SCAN, 5 runs (69 atoms): 1,452 to 2,710 s each on 16 vCPUs (AMD EPYC, Intel Xeon)."]}